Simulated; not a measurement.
{"formula": "K2Sr2NpO6", "space_group": "C2/m", "property": "orbital make-up of the electronic states", "method": {"name": "r²SCAN+U (U = 1 eV on Np), with Löwdin's projections of the states", "program": "dft", "known_error": "We haven't tested it with a U on an f shell, and without a U another choice of orbitals often changes a share by 10 to 60% of itself, and typically moves a centre by 0.1 eV, or by 0.3 for an early metal's d and 0.7 for a metal's p."}, "notes": ["The DFT code projects the states on free atoms' orbitals, made orthogonal by Löwdin's method, and our own script averages over energy, so counts and shares are approximate.", "A shell's centre is the mean energy of the middle 80% of its filled states, over all its element's atoms, and its marks are the means around their 10% and 90% points. Its count includes its share of the bonds, so a formally empty shell has one too.", "What a shell has below the lowest energy that is counted, as in the 2s bands of N, O and F, is left out, so its count can be short.", "Energies are from the valence-band top, and states are counted down to −12 eV, or −17 for K 3p. A shell may have gaps between its marks, so its centre is a mean and needn't be a level. Weight in a distant band can pull a mark far out, and the centre too.", "The U lowers the filled states of the shell that it acts on and raises the empty ones, so these figures depend on its size.", "In reality the 5f states of Np are much changed by spin–orbit coupling and by correlation, which are left out, so their figures are only a rough guide.", "The shares of the highest filled and the lowest empty state are means over any states that are degenerate with them. Those within 0.3 eV can differ, since a flatter band nearby can outweigh that state.", "The rest of the states lies in shells that aren't named, such as most elements' outer s, or in no orbital, as between the atoms. Most metals' empty p shells aren't projected on, so their neighbours' counts and shares take in part of that weight.", "The empty d shell of Sr is projected on for the shares, and not for the counts.", "The d shells of Sr and Np are wide enough to take in part of the neighbours' states, so their weight in the filled states can be too high.", "The remaining notes are on the crystal's structure and ground state.", "The ground state's moments on neptunium are the spins alone, without the orbital moments that spin–orbit coupling brings. The real moments on neptunium, and their order, may be quite different, or they may vanish.", "With spin–orbit coupling a gap in r²SCAN+U is usually too narrow, so it needn't be nearer the real one than the gap without.", "r²SCAN+U can choose the wrong magnetic order, or give one to a crystal that really has none."], "caution": "The crystal's structure or ground state is in some doubt; see the notes after the results.", "values": {"filled_shells": {"K 3p": {"electrons_per_atom": 6.0, "centre_eV": -12.47, "lower_mark_eV": -12.6, "upper_mark_eV": -12.4}, "Np 6d": {"electrons_per_atom": 1.7, "centre_eV": -2.59, "lower_mark_eV": -2.9, "upper_mark_eV": -2.1}, "Np 5f": {"electrons_per_atom": 3.5, "centre_eV": -1.04, "lower_mark_eV": -2.0, "upper_mark_eV": 0.0}, "O 2p": {"electrons_per_atom": 4.9, "centre_eV": -1.51, "lower_mark_eV": -2.7, "upper_mark_eV": -0.4}}, "shares_within_0.3_eV_of_the_valence_band_top_percent": {"Np 5f": 47, "O 2p": 46, "Sr 4d": 2, "the rest": 5}, "shares_within_0.3_eV_of_the_conduction_band_bottom_percent": {"Np 5f": 83, "O 2p": 12, "Sr 4d": 2, "the rest": 3}, "shares_of_the_highest_filled_state_percent": {"Np 5f": 89, "O 2p": 10, "the rest": 1}, "shares_of_the_lowest_empty_state_percent": {"Np 5f": 81, "O 2p": 7, "Sr 4d": 6, "the rest": 5}, "other_spins_edge_below_the_valence_band_top_eV": 0.2, "other_spins_edge_above_the_conduction_band_bottom_eV": 0.12, "top_and_bottom_have_opposite_spins": false}, "structure": {"cell": {"a": 6.316, "b": 10.597, "c": 6.559, "beta": 107.88}, "sites": [["K", "4g", 0, 0.1677, 0], ["Sr", "4h", 0, 0.3375, 0.5], ["Np", "2c", 0, 0, 0.5], ["O", "4i", 0.213, 0, 0.3153], ["O", "8j", 0.195, 0.1458, 0.6788]], "relaxed_in": "r²SCAN+U (U = 1 eV on Np)", "starting_structure": "a calculated one from the Alexandria database"}, "ground_state": {"method": "r²SCAN+U", "program": "dft", "energy_above_hull_meV_per_atom": 25, "magnetic_order": "ferromagnetic", "kind_of_order_is_decided_in_this_method": false}, "notes_on_the_results": {"notes": ["The highest energy at which K 3p holds most of the states is −12.29 eV, and the next band begins 9.20 eV above that.", "The remaining notes are on the crystal's structure and ground state.", "The magnetic order is undecided, since the lowest states are too close to rank with confidence.", "The electrons with a U may settle in several states, and this is the lowest that a search found in this cell."]}, "run_times": {"this_property": ["r²SCAN+U single point with density of states, 2 runs (11 atoms, 100 k-points, 1,089-point k-mesh for the density of states, spin-polarised): 92 to 98 s each on 16 vCPUs (Intel Xeon).", "Of these, the runs added for the analysis of the shells (methods run: r²SCAN+U) used 26 vCPU-minutes.", "Of these, the runs added for the analysis of the band edges (methods run: r²SCAN+U) used 25 vCPU-minutes.", "A calculation may also rest on runs that weren't added for it."]}}